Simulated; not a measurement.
{"formula": "Tl2MnHf2S6", "space_group": "C2/m", "property": "relaxed structure and formation energy", "method": {"name": "r²SCAN", "program": "our DFT code", "known_error": "On compounds other than oxides and halides in our tests, it missed measured formation enthalpies by 0.06 eV per atom and volumes by 1.6% on average. Its competing phases and elements may have used any of our builds. Put on one zero, their energies agreed within 0.13 meV per atom in nine of ten, but about one magnetic run in fifty ended in another state."}, "notes": ["A learned potential took the relaxation's first steps, and DFT finished it. No distortion of lower symmetry was looked for, except any that an order of spins or orbitals brings, so the crystal may be unstable against one.", "The values with spin–orbit coupling rest on a further run, with no atom moved and the spins started along c. All the others leave it out. In our tests on six compounds, our DFT code and VASP differed by 0.01 eV per atom on average in the coupling's effect on the formation energy.", "The hull is built from a list of measured and predicted phases of these elements, in the same method. Most of those were relaxed by a learned potential and then loosely by DFT, which in a few left the potential's cell as it was.", "In our tests the cohesive energies of 22 transition metals missed by 0.4 eV per atom on average, and a compound carries its elements' errors in proportion.", "Without spin–orbit coupling, which lowers free atoms of Tl, Pb, Bi and Po, the cohesive energy is too high.", "A label such as S1 counts that element's sites, in the structure's order.", "Our list of phases has no other structure of this formula, so none was compared.", "Its gap is called direct or indirect in the zone of the magnetic cell, which is twice as large as the crystal's primitive cell and folds its bands.", "r²SCAN can choose the wrong magnetic order, or give one to a crystal that really has none."], "caution": "Some of these results are doubtful; see the notes after them.", "values": {"formation_energy_eV_per_atom": -1.342, "energy_above_hull_meV_per_atom": 0, "cohesive_energy_eV_per_atom": 4.78, "band_gap_eV": 1.48, "gap_is_direct": false, "least_direct_gap_eV": 1.55, "density_g_per_cm3": 6.2, "volume_Å3_per_atom": 24.66, "magnetic_order": "antiferromagnetic", "kind_of_order_is_decided_in_this_method": true, "net_moment_μB_per_formula_unit": 0.0, "formation_energy_with_spin_orbit_eV_per_atom": -1.311, "band_gap_with_spin_orbit_eV": 1.45, "dimensions_of_bonding": 3, "is_polar": false, "nearest_neighbours_Å": {"Hf–S": 2.55, "Mn–S": 2.59, "Tl–S": 3.18}, "neighbours": {"Tl": "6 S (2 at 3.18, 2 at 3.19 and 2 at 3.21 Å) and 3 Tl (1 at 3.65 and 2 at 3.73 Å)", "Mn": "6 S (2 at 2.59 and 4 at 2.62 Å) [MnS₆ octahedron, angles 87 to 93°]", "Hf": "6 S at 2.55 Å [HfS₆ octahedron]", "S1": "2 Hf at 2.55 Å, 1 Mn at 2.59 Å and 2 Tl at 3.21 Å", "S2": "2 Hf at 2.55 Å, 1 Mn at 2.62 Å and 2 Tl at 3.18 and 3.19 Å"}, "shortest_distances_of_other_pairs_Å": {"Hf–Hf": 3.7, "Mn–Hf": 3.7}, "lowest_mixture_of_other_formulas": [{"formula": "Tl2HfS3", "space_group": "P2_1/m", "share_of_atoms": 0.545, "formation_energy_eV_per_atom": -1.177, "structure_is_by_analogy": true}, {"formula": "HfS2", "space_group": "P-3m1", "share_of_atoms": 0.273, "formation_energy_eV_per_atom": -1.804, "structure_is_from": "the Materials Project"}, {"formula": "MnS", "space_group": "F-43m", "share_of_atoms": 0.182, "formation_energy_eV_per_atom": -1.12, "structure_is_from": "the Materials Project"}], "energy_above_that_mixture_meV_per_atom": -4}, "structure": {"cell": {"a": 6.412, "b": 11.126, "c": 7.886, "beta": 105.32}, "sites": [["Tl", "4g", 0, 0.1642, 0], ["Mn", "2c", 0, 0, 0.5], ["Hf", "4h", 0, 0.3332, 0.5], ["S", "4i", 0.2789, 0, 0.3141], ["S", "8j", 0.232, 0.1707, 0.6882]], "relaxed_in": "r²SCAN", "before_relaxation": {"source": "a calculated one from the Alexandria database", "space_group": "C2/m", "cell": {"a": 6.399, "b": 11.133, "c": 7.935, "beta": 105.35}, "sites": [["Tl", "4g", 0, 0.1645, 0], ["Mn", "2c", 0, 0, 0.5], ["Hf", "4h", 0, 0.333, 0.5], ["S", "4i", 0.2759, 0, 0.3154], ["S", "8j", 0.2318, 0.1701, 0.688]]}}, "notes_on_the_results": {"notes": ["Through its 6 S, Tl shares edges with 3 Tl, 2 Mn and 4 Hf, and corners with 2 Mn and 4 Hf. Through its 6 S, Mn shares edges with 4 Tl and 6 Hf, and corners with 4 Tl. Through its 6 S, Hf shares edges with 4 Tl, 3 Mn and 3 Hf, and corners with 4 Tl.", "The formation energy is relative to hcp Tl, antiferromagnetic δ-Mn (lower in r²SCAN than its usual form), hcp Hf and orthorhombic S₈.", "The MnS in the mixture lies 45 meV per atom below its usual form, which is in space group Fm-3m (COD 9008675).", "The relaxed crystal is itself among the listed phases, one from Alexandria.", "Without a U, the gap in r²SCAN of a compound with moments on an open d shell can be several times too narrow."]}, "run_times": {"relaxation_and_ground_state": ["The learned potential PET-OMat, first guess at the structure, which DFT may not use (11 atoms): 9 s on 4 vCPUs (AMD EPYC).", "Our DFT code, r²SCAN single point, 8 runs (spin-polarised): from 10 s (11 atoms, 40 k-points) to 29 s (22 atoms, 12 k-points, light settings) on 4 vCPUs, summing to 2.5 min.", "Our DFT code, r²SCAN single point, 2 runs (22 atoms, 18 k-points, spin-polarised, light settings): 9 to 11 s each on 16 vCPUs (AMD EPYC).", "Our DFT code, r²SCAN relaxation, 4 runs (spin-polarised): from 13 s (11 atoms, 180 k-points, 3 steps) to 35 s (22 atoms, 90 k-points, 3 steps) on 16 vCPUs, summing to 89 s.", "Our DFT code, r²SCAN relaxation (22 atoms, 90 k-points, spin-polarised, 3 steps): 3.3 min on 32 vCPUs (AMD EPYC).", "Our DFT code, r²SCAN single point (22 atoms, 90 k-points, spin-polarised): 2.5 min on 16 vCPUs (AMD EPYC).", "Our DFT code, r²SCAN single point with band energies, 5 runs (22 atoms, spin-polarised): from 13 s (12 k-points, bands at 12 k-points) to 79 s (90 k-points, bands at 105 k-points) on 16 vCPUs, summing to 4.1 min.", "Our DFT code, r²SCAN+SOC single point with band energies (22 atoms, 12 k-points, bands at 12 k-points): 35 s on 16 vCPUs (AMD EPYC).", "Together these used 4.3 vCPU-hours."]}}